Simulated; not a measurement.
{"formula": "Ca3Mg7Rh4", "space_group": "C2/m", "property": "Bader charges", "method": {"name": "r²SCAN, with Bader's analysis of the density", "program": "our DFT code", "known_error": "In our tests on over 100 crystals, our DFT code's and VASP's mean charges of an element differed by 0.01 e in the median, and by about 0.3 e at most, in perchlorates, where our DFT code's match a calculation with all the electrons."}, "notes": ["Sites are numbered by element in the order of the structure's list, and are given only where an element's atoms differ by 0.05 e or more.", "A Bader charge is not an oxidation state: in a salt it's usually smaller, and in an alloy it also counts how the atoms share the space.", "Our own script averages the atoms' charges, and gives any maximum of the density on a bond between two like atoms of a non-metal or metalloid to those atoms.", "Electrons between the atoms, as in an electride, count as an atom's unless the density has a maximum there."], "structure": {"cell": {"a": 16.099, "b": 4.293, "c": 10.28, "beta": 124.77}, "sites": [["Ca", "2a", 0, 0, 0], ["Ca", "4i", 0.307, 0, 0.2927], ["Mg", "2c", 0, 0, 0.5], ["Mg", "4i", 0.1689, 0, 0.4215], ["Mg", "4i", 0.3139, 0, 0.9818], ["Mg", "4i", 0.4882, 0, 0.724], ["Rh", "4i", 0.1046, 0, 0.8117], ["Rh", "4i", 0.3276, 0, 0.7296]], "relaxed_in": "r²SCAN", "starting_structure": "a calculated one from the Alexandria database"}, "values": {"mean_charges_e": {"Ca": 1.33, "Mg": 1.31, "Rh": -3.28}, "charges_of_unlike_sites_e": {"Ca1": 1.39, "Ca2": 1.29, "Mg1": 1.07, "Mg2": 1.37, "Mg3": 1.37, "Mg4": 1.31, "Rh1": -3.52, "Rh2": -3.05}, "mean_basin_volumes_Å3": {"Ca": 14.8, "Mg": 9.0, "Rh": 46.1}}, "ground_state": {"method": "r²SCAN", "program": "our DFT code", "energy_above_hull_meV_per_atom": 52, "magnetic_order": "none"}, "run_times": {"this_property": ["Our DFT code, r²SCAN single point with Bader charges (14 atoms, 324 k-points): 20 s on 16 vCPUs (AMD EPYC)."]}}